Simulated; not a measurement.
{"what": "Modifying a surface, as before an etch: added H, on bare CoSi₂(111), ending in a Si–Co–Si trilayer", "coverage": "14 H atoms in the cell, which is 12.8 per nm², or 14/9 for each (1×1) cell of the unreconstructed face", "series": "The coverage changes, through 1, 4, 9, 14, 18 and 27 in the cell.", "method": "Plane-wave PAW DFT in our DFT code, with a smooth cutoff centred on 570 eV, a shifted 3×3 mesh, a dipole correction, and Gaussian smearing of 0.2 eV, extrapolated to zero. Slabs and gases were relaxed in r²SCAN+rVV10. RPBE and rev-vdW-DF2 are single points on the r²SCAN+rVV10 structures and lattice, and of those only rev-vdW-DF2 has dispersion. The cell keeps the untreated lattice, so a modified layer can be strained. Energies have no zero-point, thermal or spin–orbit terms, and none is a barrier. Each slab's energy had a search for lower electronic states, spin-polarised ones included. Each gas is the lowest of a few shapes, in each functional's own lowest spin, which needn't be the measured ground state.", "starting_surface": "Co₂₇Si₅₄, over 109.8 Å². The slab was cut from the bulk crystal, with 3 Si–Co–Si trilayers. The lowest is held at the bulk's places.", "search": "Basin hopping with short anneals, on the learned potentials PET-MAD-XS and PET-MAD-S (1.6), which have no spin, tried 12,879 structures, with the added atoms on the surface, in its bonds and beneath it. The lowest structures with other added elements were also tried here, first on a learned potential. The surface's own atoms could move, but none was added or lost. A structure didn't count if a molecule had come off (but for a hydride that hydrogen bonds hold), if two like added atoms had bonded, if one lay among the held atoms, or if it stood over 6 Å above the starting top. DFT calculated 16 of them and relaxed 5, with PET-MAD-S choosing the optimiser's steps. DFT ranked them without spin, apart from the few that had a search for lower states. The lowest in this cell needn't be the real surface's form, nor one that it can reach.", "known_errors": "This surface's values haven't been checked against measurements. On elemental metals, r²SCAN+rVV10 overbound 14 measured adatoms by a mean 12% of their bonds (0.41 eV), and RPBE erred by 5%. Against nine measured enthalpies of reactions among main-group gases, the bare electronic energies were off by a mean 2% (0.16 eV) in r²SCAN+rVV10, 8% in RPBE, 5% in rev-vdW-DF2 and 2% in HSE06. Against four of tungsten's fluorides, which also lack spin–orbit coupling, r²SCAN+rVV10 overbound by a mean 7% (0.9 eV). Removal energies haven't been checked against measurements, and aren't etch rates. They can jump by several eV between coverages, with how well the hole heals. Of about 1,600 whose remaining atoms another calculation also reached, a fifth were over 10% lower with the rest in its lowest known form. RPBE's removal energies can be far below the others'. In one test each on Si, TiN and HfO₂, relaxing the slabs in RPBE at its own volume raised them by 1, 5 and 19% (up to 0.65 eV), which closed under a fifth of that difference. A second search, twice as hard and from another seed, ended over 0.05 eV a cell above or below the first in 3 of 78 plain overlayers, and in 33 of 76 rebuilt layers. Those 33 differed by a median 3% of the mean reaction energy (0.04 eV), and four by over 10%. On the same structures and one k-point, VASP differed from our DFT code by a mean 0.7% in both 173 reaction energies (0.01 eV) and 100 removal energies (0.03 eV). ", "lowest_structure_in_r²SCAN+rVV10": "The added atoms lie on the surface, and break none of its back bonds.", "reaction_energies_eV (negative is downhill)": [{"reaction": "1/2 H₂(g) → H(surface)", "mean_from_the_starting_surface": {"r²SCAN+rVV10": -0.44, "RPBE": -0.2, "rev-vdW-DF2": -0.31}, "methods_on_its_sign": "they agree", "mean_from_9_to_14_in_the_cell": {"r²SCAN+rVV10": -0.22, "RPBE": -0.06, "rev-vdW-DF2": -0.17}}, {"reaction": "H(g) → H(surface)", "mean_from_the_starting_surface": {"r²SCAN+rVV10": -2.77, "RPBE": -2.49, "rev-vdW-DF2": -2.74}, "methods_on_its_sign": "they agree"}], "taking_off_an_atom": {"about": "The energy to take one atom of the surface into the gas, alone or with ligands from within 5 Å. PET-MAD-S ranked up to 12 unlike atoms that have enough within that reach, mostly with only their own and the nearest others, and DFT relaxed what the easiest of those left behind. That had no further search, so each value is an upper bound on its reaction's energy in this cell. A lone atom was taken from a modified site. Bonds and moves are net changes, since a like atom can drop into the hole. Only these products were tried.", "from_this_surface": [{"leaves_as": "Co(g)", "its_unpaired_electrons_in_r²SCAN+rVV10": 3, "energy_eV": {"r²SCAN+rVV10": 5.97, "RPBE": 5.35, "rev-vdW-DF2": 6.29}, "methods_on_the_sign": "they agree", "bonds_cut": {"Co–Si": 7, "Co–H": 1}, "atoms_tried": 2, "largest_move_of_the_rest_Å": 0.69}, {"leaves_as": "SiH₄(g)", "its_unpaired_electrons_in_r²SCAN+rVV10": 0, "energy_eV": {"r²SCAN+rVV10": 2.89, "RPBE": 1.47, "rev-vdW-DF2": 2.35}, "methods_on_the_sign": "they agree", "bonds_cut": {"Co–Si": 3, "Co–H": 3, "Si–H": 1}, "its_ligands": "It had 3 of its 4 ligands, and took 1 from other atoms.", "atoms_tried": 7, "largest_move_of_the_rest_Å": 0.46}], "from_the_starting_surface": [{"leaves_as": "Co(g)", "its_unpaired_electrons_in_r²SCAN+rVV10": 3, "energy_eV": {"r²SCAN+rVV10": 6.18, "RPBE": 5.77, "rev-vdW-DF2": 6.63}, "methods_on_the_sign": "they agree", "bonds_cut": {"Co–Si": 7}, "atoms_tried": 1, "largest_move_of_the_rest_Å": 0.15}]}, "the_modified_layer": {"about": "All in r²SCAN+rVV10, as means over each group. For the surface's own atoms, two numbers are the values before and after the modification. Bonds are judged by distance. A back bond joins two of the starting surface's atoms, other than H and terminal groups, and counts as broken once it's 25% longer or another atom has gone into it. ICOHP (more negative for a stronger covalent bond, and not a bond energy) and the bond order ICOBI come from our DFT code's own, still provisional projection, and compare only between bonds of the same elements. Bader's charges are left out where their basins are in doubt. Löwdin's depend on the projection, and show only trends.", "added_atoms": [{"atoms": "9 H, bonded to 1 Co and 1 Si", "height_over_those_Å": 1.17, "Bader_charge_e": -0.47, "Löwdin_charge_e": -0.09, "H–Co": {"length_Å": 1.596, "ICOHP_eV": -1.61, "ICOBI": 0.23}, "H–Si": {"length_Å": 1.698, "ICOHP_eV": -3.8, "ICOBI": 0.48}}, {"atoms": "5 H, bonded to 1 Si", "height_over_those_Å": 1.49, "Bader_charge_e": -0.66, "Löwdin_charge_e": -0.07, "H–Si": {"length_Å": 1.494, "ICOHP_eV": -5.85, "ICOBI": 0.85}}], "lowest_and_highest_added_atom_over_the_starting_top_Å": [0.76, 1.55], "mean_distance_to_the_nearest_like_added_atom_Å": {"H": 2.56}, "the_surface's_atoms": [{"atoms": "9 Co, bonded to 1 H of the added atoms", "rise_Å": 0.0, "Bader_charge_e": [-1.02, -0.99], "change_of_Löwdin_charge_e": -0.01, "back_bonds_an_atom": {"before": 7.0, "kept": 7.0}, "kept_back_bonds": {"to": "Si", "length_Å": [2.287, 2.291], "ICOHP_eV": [-2.06, -1.92], "ICOBI": [0.352, 0.315]}}, {"atoms": "5 Si, bonded to 1 H of the added atoms", "rise_Å": 0.05, "Bader_charge_e": [0.41, 1.09], "change_of_Löwdin_charge_e": 0.18, "back_bonds_an_atom": {"before": 3.0, "kept": 3.0}, "kept_back_bonds": {"to": "Co", "length_Å": [2.264, 2.309], "ICOHP_eV": [-2.43, -2.09], "ICOBI": [0.438, 0.365]}}, {"atoms": "3 Si, bonded to 3 H of the added atoms", "rise_Å": -0.11, "Bader_charge_e": [0.41, 1.7], "change_of_Löwdin_charge_e": 0.31, "back_bonds_an_atom": {"before": 3.0, "kept": 3.0}, "kept_back_bonds": {"to": "Co", "length_Å": [2.264, 2.196], "ICOHP_eV": [-2.43, -1.99], "ICOBI": [0.438, 0.293]}}], "broken_back_bonds_in_the_cell": 0}, "levels_eV": {"work_function_before_and_after": {"r²SCAN+rVV10": [5.33, 4.75], "RPBE": [5.05, 4.57], "rev-vdW-DF2": [5.3, 4.82]}, "its_change": {"r²SCAN+rVV10": -0.58, "RPBE": -0.48, "rev-vdW-DF2": -0.48}}, "other_structures": {"others_that_r²SCAN+rVV10_relaxed_to_within_0.01_to_0.2_eV_a_cell": 3, "some_with_other_sites_or_bonds (which needn't be the next lowest)": [{"r²SCAN+rVV10_energy_above_this_one_eV_a_cell": 0.53, "added_atoms": "10 H bonded to 1 Co and 1 Si; 3 H bonded to 1 Si; 1 H bonded to 1 Co. Broken bonds of the surface's own: 1."}]}, "structure": {"about": "Relaxed in r²SCAN+rVV10, in Cartesian Å, and without its 36 deepest atoms.", "cell": [[11.259, 0.0, 0.0], [-5.629, 9.75, 0.0], [0.0, 0.0, 27.0]], "added": ["H 3.75 2.23 11.14", "H 3.82 8.64 11.14", "H -1.92 5.37 11.14", "H 5.63 5.42 11.13", "H 0.00 2.17 11.12", "H -2.52 9.38 10.40", "H 7.51 0.74 10.40", "H 0.65 6.13 10.40", "H 6.25 2.90 10.36", "H -3.76 7.21 10.36", "H 3.14 6.13 10.36", "H 1.88 3.96 10.36", "H -5.01 9.39 10.36", "H 8.76 2.90 10.35"], "others": ["Si 3.76 2.19 9.65", "Si 3.77 8.65 9.65", "Si -1.89 5.41 9.65", "Si 5.63 5.42 9.63", "Si 0.00 2.16 9.62", "Si 7.50 2.16 9.48", "Si 1.88 5.42 9.48", "Si -3.75 8.66 9.48", "Si 0.00 8.66 9.47", "Co -1.88 9.73 8.98", "Co 7.49 0.01 8.98", "Co 0.02 6.51 8.98", "Co 5.68 3.23 8.90", "Co -3.76 6.55 8.90", "Co 3.71 6.47 8.90", "Co 1.87 3.30 8.90", "Co -5.58 9.72 8.90", "Co 9.34 3.22 8.90", "Si 9.44 1.03 8.14", "Si -0.07 4.31 8.14", "Si 1.90 1.15 8.14", "Si 3.82 4.29 8.13", "Si 7.51 4.41 8.13", "Si 5.57 7.54 8.13", "Si -1.84 7.54 8.11", "Si 1.90 7.63 8.11", "Si 5.58 1.07 8.11", "Si -1.87 9.75 6.63", "Si 1.88 9.75 6.63", "Si 0.01 6.50 6.63", "Si 1.88 3.25 6.60", "Si -5.63 9.75 6.60", "Si -1.87 3.25 6.60", "Si 5.64 3.25 6.60", "Si 7.51 6.50 6.60", "Si 3.76 6.50 6.60", "Co 9.38 1.07 5.85", "Co 0.00 4.34 5.85", "Co 1.89 1.08 5.85", "Co -1.86 7.58 5.85", "Co 5.62 1.07 5.84", "Co 1.88 7.59 5.84", "Co 3.76 4.33 5.84", "Co 7.51 4.34 5.84", "Co 5.62 7.58 5.84"]}, "run_times": ["r²SCAN+rVV10 relaxation of the starting surface in our DFT code, with other functionals' single points (81 atoms): 1,165 s on 16 vCPUs (AMD EPYC).", "r²SCAN+rVV10 relaxations of a gas in our DFT code, with other functionals' single points, 4 runs (1 to 5 atoms): 29 to 666 s each on 8 vCPUs (AMD EPYC).", "relaxations with the treatment undone, on the learned potential PET-MAD-S (1.6): 31 s on 32 vCPUs (AMD EPYC).", "r²SCAN+rVV10 relaxations of the surfaces that products leave behind, in our DFT code, with other functionals' single points, 2 runs (80 to 90 atoms): 651 to 3,064 s each on 32 vCPUs (Intel Xeon).", "basin hopping on the learned potentials PET-MAD-XS and PET-MAD-S (1.6), 2 runs (95 atoms): 1,632 to 2,531 s each on 16 vCPUs (AMD EPYC).", "r²SCAN+rVV10 relaxations of a coverage's candidates in our DFT code, with other functionals' single points (95 atoms): 2,967 s on 32 vCPUs (Intel Xeon).", "relaxations with a learned potential, and not DFT (95 atoms): 1 s on one shared H100."]}